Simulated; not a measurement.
{"formula": "CaBi6V4O20", "space_group": "P-1", "property": "point defect", "of": {"defect": "Co on V's site", "site": ["V", "2i", 0.3363, 0.3845, 0.2543]}, "method": {"name": "r²SCAN supercell at one k-point, searched from several starting structures in PBEsol, relaxed in VASP, given its energies by single points in our DFT code, corrected for its size, and set against HSE06's band edges", "program": "VASP 6.6.1 for the supercells' structures, with our DFT code for their energies, our DFT code for the band edges and the permittivity, and pydefect 0.10.1 for the correction", "known_error": "Twenty-nine levels of Ti to Cu, nearly all in tetrahedral semiconductors, were 0.2 eV from measured ones on average, but both in gaps of over 3.5 eV were 0.8 too high; formation energies were 0.5 eV off for Schottky and Frenkel pairs, nearly all in halides, and a like calculation of neutral oxygen vacancies was 0.8 eV off. All those tests but the oxygen vacancies' had VASP's energies for the supercells, and not our DFT code's. The cells weren't relaxed again in our DFT code, which would usually change the energies only slightly. A capture's relaxation and emission peak are more sensitive to that."}, "notes": ["The remaining notes are on the crystal's structure and ground state.", "With spin–orbit coupling a gap in r²SCAN is usually too narrow, so it needn't be nearer the real one than the gap without."], "caution": "Some of these results are doubtful; see the notes after them.", "structure": {"cell": {"a": 7.069, "b": 7.882, "c": 9.441, "alpha": 106.35, "beta": 94.35, "gamma": 112.91}, "sites": [["Ca", "1a", 0, 0, 0], ["Bi", "2i", 0.1975, 0.7113, 0.6714], ["Bi", "2i", 0.3491, 0.1334, 0.5214], ["Bi", "2i", 0.4205, 0.7896, 0.0699], ["V", "2i", 0.0553, 0.2704, 0.7635], ["V", "2i", 0.3363, 0.3845, 0.2543], ["O", "2i", 0.0611, 0.8052, 0.4214], ["O", "2i", 0.0961, 0.2243, 0.2652], ["O", "2i", 0.1181, 0.8355, 0.1341], ["O", "2i", 0.1653, 0.5232, 0.8351], ["O", "2i", 0.2462, 0.1882, 0.7595], ["O", "2i", 0.3366, 0.9094, 0.8939], ["O", "2i", 0.3449, 0.2925, 0.0697], ["O", "2i", 0.3565, 0.6188, 0.3082], ["O", "2i", 0.4488, 0.9651, 0.6286], ["O", "2i", 0.4675, 0.6226, 0.6332]], "relaxed_in": "r²SCAN", "starting_structure": "a calculated one from the Materials Cloud three-dimensional crystals database, as copied in the data set Massive Atomic Diversity"}, "values": {"host_band_gap_eV": 3.98, "stable_charges": [2, 1, 0, -1, -2, -3], "transition_levels": [{"charges": "+2/+1", "above_valence_band_eV": 0.59, "below_conduction_band_eV": 3.4}, {"charges": "+1/0", "above_valence_band_eV": 0.82, "below_conduction_band_eV": 3.16}, {"charges": "0/-1", "above_valence_band_eV": 1.25, "below_conduction_band_eV": 2.73}, {"charges": "-1/-2", "above_valence_band_eV": 2.15, "below_conduction_band_eV": 1.83}, {"charges": "-2/-3", "above_valence_band_eV": 2.82, "below_conduction_band_eV": 1.16}], "formation_energy_with_fermi_level_at_valence_band_top_eV": {"+2": 0.81, "+1": 1.4, "0": 2.22, "-1": 3.47, "-2": 5.63, "-3": 8.45, "-4": 12.92}, "formation_energy_with_fermi_level_in_mid_gap_eV": 1.48, "growth_for_these_energies": {"favours_the_defect": "most", "chemical_potentials_from_elements_at_0_K_eV": {"Co": -1.72, "V": -6.88}, "in_equilibrium_with": ["O₂ gas at 1000 K and 1 bar", "solid CaBiVO₅ from the Materials Project", "solid Co₃O₄ from the Materials Project", "solid Bi₂₄V₂O₄₁ from the Materials Project"]}, "unpaired_electrons": {"+2": 2, "+1": null, "0": 4, "-1": 5, "-2": 4, "-3": 3}, "capture_of_a_carrier": {"charge_before": -2, "captures": "hole", "zero_phonon_line_eV": 2.15, "relaxation_energy_eV": 0.76, "mean_phonon_energy_meV": 63, "huang_rhys_factor": 12.1, "classical_barrier_to_nonradiative_capture_eV": 0.64, "emission_peak_if_radiative_eV": 1.39, "emission_width_at_300_K_eV": 0.56}}, "ground_state": {"method": "r²SCAN", "program": "our DFT code", "energy_above_hull_meV_per_atom": 0, "magnetic_order": "none"}, "notes_on_the_results": {"notes": ["Charges from +2 to −4 were calculated, in a supercell of 93 atoms whose images lie 10.5 Å apart. There, at one mean-value k-point, away from Γ, VASP relaxed 38 defect structures with PBEsol, and then, with r²SCAN, the best at each charge that the defect held. A relaxation stops, often at its first step in the second functional, once it is predicted to gain under 4 meV more in the first or 8 meV in the second, and that gain is counted. One that runs out of steps may have up to 50 meV left. The size correction (after Kumagai and Oba) uses a static permittivity of 23 to 79 by axis. Of two sites it is on the one that is lowest at a charge of −2, by 0.01 eV in PBEsol. Its other charges were started only there, and on another site its levels may differ.", "Aligned by the mean electrostatic potential, HSE06's valence-band top lies 0.47 eV below r²SCAN's, and its conduction-band bottom 0.43 eV above r²SCAN's, whose gap is 3.08 eV with the supercell's settings. These values leave out spin–orbit coupling, which narrows the ground state's gap by 0.16 eV. Unless it is said below, a deep level stays put while those edges move, so its depth changes by that edge's shift.", "The formation energies and levels are from single points in our DFT code with r²SCAN, at the same k-point, on the structures that VASP relaxed: the perfect cell's and the defect's at charges of +2, +1, 0, −1, −2, −3 and −4. The elements' energies are our DFT code's too, as the chemical potentials are. The structures, the spins, the orbitals that decide which states count and the relaxation that follows a capture are VASP's. So are r²SCAN's own gap and band edges above, and the energy by which the perfect crystal traps a carrier, which therefore compares only roughly with the energies here.", "At a charge of −2, with four unpaired electrons and 77% of the atoms' spin on one Co, it has 4 O at 1.83 to 1.86 Å, where V had 4 O at 1.71 Å. At a charge of −3, with three unpaired electrons and 89% of the atoms' spin on one Co, it has 4 O at 1.91 to 1.96 Å, where V had 4 O at 1.71 Å. At a charge of −1, with five unpaired electrons and 66% of the atoms' spin on one Co, it has 4 O at 1.79 Å, where V had 4 O at 1.71 Å. At a charge of 0, with four unpaired electrons and 64% of the atoms' spin on one Co, it has 4 O at 1.73 Å, where V had 4 O at 1.71 Å. At a charge of +1, with one unpaired electron and 45% of the atoms' spin on one Co, it has 4 O at 1.67 Å, where V had 4 O at 1.71 Å.", "At a charge of −2 the defect can capture a hole from the valence-band top, which frees 2.15 eV. The atoms then move, by 3.1 amu^½ Å in mass-weighted distance, and give 0.76 eV to phonons, so the emission peaks at 1.39 eV. Of that relaxation, 0.27 eV is the correction for the cell's size, mostly for the ions' polarisation beyond it. The motion and its forces are only those within the cell. By the forces that set off that motion, the phonons' mean energy is 63 meV, and so the Huang–Rhys factor is 12. That makes the band 0.52 eV wide at half its height in the cold, and 0.56 eV at 300 K. The two states' parabolas cross 0.64 eV up, which is the classical barrier to capture without light. Any error in HSE06's gap passes into these energies. Stiff modes rule the phonons' mean energy, so the Huang–Rhys factor is a lower bound. This isn't the light of a transition within Co's own d or f shells, which wasn't calculated. The hole is taken from its band's edge, though by this method it first traps itself in this crystal, by 0.31 eV, which would lower the zero-phonon line by as much. In our tests in GaN, this method's emission peaks were 0.15 to 0.9 eV too low.", "At a charge of −3 at least one starting structure didn't settle, or rearranged the whole cell, and is left out. Where Co has a partly filled d or f shell, its levels are less sure, since r²SCAN misplaces such a shell. The spin isn't settled, since with three unpaired electrons the charge of +1 lies only about 0.01 eV higher than with one.", "O₂ is taken as no richer than at 1000 K and 1 bar, and all else is at 0 K. With the Fermi level less than 1.17 eV below the conduction-band bottom its energy is below zero, so it would form until it had pushed the Fermi level back.", "At a charge of −4, where it isn't stable, the last carriers may be the band's own, which only so small a cell holds near the defect. The charge +1 is stable by only 0.12 eV, which is within this method's error, so it may not be stable at all. Its structure at a charge of +2 isn't described here, and may differ by bonds that are broken or made. Only the nearest neighbours are listed, so longer bonds may be left out. In such a compound of Bi and V, HSE06's gap may be too wide as well as too narrow, and the levels' depths err with it. The edges' error also passes into the formation energies of charged states, and of those with a shallow or localised carrier.", "The remaining notes are on the crystal's structure and ground state.", "The ground state's band edges weren't searched for again with spin–orbit coupling, so its gap with that may be too wide.", "Without spin–orbit coupling, a wide gap in r²SCAN of an oxide of Bi is typically within about 10% of the measured edge of absorption."]}, "run_times": {"this_property": ["Our DFT code, r²SCAN single point (31 atoms, 24 k-points): 11 s on 16 vCPUs (AMD EPYC).", "Our DFT code, HSE06 single point with band energies (31 atoms, 18 k-points, bands at 4 k-points): 3.7 min on 16 vCPUs (AMD EPYC).", "Our DFT code, r²SCAN single point with band energies (31 atoms, 48 k-points, bands at 4 k-points): 14 s on 16 vCPUs (AMD EPYC).", "Our DFT code, r²SCAN DFPT Γ-point phonons, permittivity and Born charges with their ground state (31 atoms, 24 k-points, further k-points of its own for the field's response): 2.0 min on 16 vCPUs (AMD EPYC).", "Our DFT code, r²SCAN DFPT Γ-point phonons with their ground state (31 atoms, 100 k-points): 6.3 min on 16 vCPUs (AMD EPYC).", "pydefect, finite-size charge corrections, 42 runs: 2 to 3 s each on 4 vCPUs, summing to 1.8 min.", "Our DFT code, r²SCAN single point, 8 runs (93 atoms, 1 k-point): from 91 s to 5.1 min (spin-polarised, charged cell) on 4 vCPUs (Intel Xeon), summing to 30 min.", "Its runs, timed or not, include those on the perfect crystal, and any on an element, but not those behind its hull of competing phases."]}}